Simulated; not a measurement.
{"material": "amorphous Hf₀.₇Si₀.₃O₂ on InGaAs₂", "family": "amorphous insulators on silicon, germanium and other cubic channels", "design": {"channel": "InGaAs2", "host": "Hf", "guest": "Si", "share": 0.3, "nitrogen": 0}, "what": "one cell of amorphous Hf₀.₇Si₀.₃O₂", "formula": "Hf24O68Si10", "method": "Quenched from the melt with the learned potential PET-MAD, which also gave the vibrations, and relaxed with its cell in r²SCAN (our DFT code). The gap with vibrations is from one snapshot, so its difference from the gap at rest is noisy. A gap is at Γ. It passes over one filled level for every 20 anions, and up to as many empty ones that are spread over fewer than ten atoms. The optical permittivity is from r²SCAN in VASP.", "check_against_measurements": {"summary": "This method failed its check, against internal photoemission from one group on 12 channels and photoemission from seven groups on silicon. Between channels, a change in the insulator's conduction edge over the channel's valence edge was 0.68 eV off (root mean square), where 0.5 was allowed and predicting no change gives 0.70. A change of insulator was 0.69 eV off for electrons, against 0.64, and 0.87 for holes, against 0.92. Without silica, both were about twice as far off as predicting no change. Against internal photoemission, the conduction edges of insulators other than silica lay 0.5 eV too low on silicon, on average, and 0.5 eV too high on germanium. Barriers for holes were 0.7 eV too high on average, and Al₂O₃'s and HfO₂'s on silicon 0.9 to 2.3 eV too high. Nine of the alloy channels weren't compared, SiGe among them. The channel's gap, which the barrier for electrons subtracts, is unchecked, as are the density, the permittivity and the bonds.", "properties": {}}, "caveats": ["By our own rule, a cell is partly crystallised if its cations' strongest Bragg peak is over half a perfect crystal's. Glassy ones have 0.15 to 0.4 of it, and some lie between.", "The hybrid's gaps of these glasses can miss those of real films by about 2 eV either way. Silica's is 9.9 eV against a measured 8.9 (Afanas'ev and Stesmans, 2000)."], "quench_ps": 14.1, "partly_crystallised": false, "density_g_cm3": 6.604, "optical_permittivity_zz": 3.335, "gap_ev": {"r2scan": 4.815, "hse06": 5.92, "dielectric_dependent_pbe0": 7.165, "dielectric_dependent_pbe0_with_vibrations": 7.332}, "cations": {"Hf": {"anions_around": 6.292, "median_bond_angstrom": 2.111}, "Si": {"anions_around": 4.1, "median_bond_angstrom": 1.637}}, "largest_force_left_ev_angstrom": 0.042, "structure_from_learned_potential": {"lattice_angstrom": [[11.352, 0.0, 0.0], [0.0, 11.352, 0.0], [0.0, 0.0, 11.352]], "sites_fractional": [["O", 0.9806, 0.854, 0.0654], ["O", 0.5821, 0.674, 0.306], ["O", 0.6904, 0.0861, 0.0151], ["O", 0.7162, 0.6487, 0.7675], ["Hf", 0.9339, 0.2905, 0.5798], ["Si", 0.7814, 0.4754, 0.4977], ["O", 0.2414, 0.0527, 0.2573], ["Hf", 0.3232, 0.414, 0.1834], ["O", 0.6304, 0.0374, 0.2546], ["O", 0.3781, 0.6668, 0.5049], ["Hf", 0.8986, 0.8788, 0.2229], ["O", 0.521, 0.08, 0.827], ["Si", 0.2279, 0.1697, 0.182], ["O", 0.3258, 0.4524, 0.6361], ["O", 0.1352, 0.1574, 0.0756], ["Hf", 0.2273, 0.6326, 0.3989], ["Hf", 0.7823, 0.356, 0.1854], ["Hf", 0.2494, 0.8941, 0.8578], ["O", 0.8401, 0.2636, 0.0503], ["Hf", 0.5622, 0.9782, 0.956], ["O", 0.6969, 0.9147, 0.4115], ["Si", 0.072, 0.357, 0.3263], ["O", 0.4735, 0.8974, 0.4319], ["Hf", 0.0162, 0.5759, 0.1928], ["O", 0.9218, 0.7059, 0.2521], ["O", 0.9035, 0.0891, 0.8993], ["O", 0.451, 0.0039, 0.6232], ["O", 0.0535, 0.9149, 0.3137], ["O", 0.4009, 0.8645, 0.9495], ["O", 0.1853, 0.5366, 0.7932], ["O", 0.1187, 0.4902, 0.3542], ["O", 0.0301, 0.2756, 0.4342], ["O", 0.8988, 0.0493, 0.1174], ["Hf", 0.5674, 0.8596, 0.2832], ["O", 0.7423, 0.9932, 0.6799], ["O", 0.5283, 0.4178, 0.8394], ["O", 0.3814, 0.4547, 0.0214], ["O", 0.7332, 0.8251, 0.1989], ["O", 0.5131, 0.5813, 0.6578], ["O", 0.2947, 0.049, 0.7867], ["Si", 0.4827, 0.5137, 0.9334], ["Hf", 0.6957, 0.6618, 0.1186], ["Hf", 0.2254, 0.5791, 0.9686], ["Hf", 0.3247, 0.894, 0.5346], ["O", 0.9753, 0.8967, 0.5933], ["O", 0.0398, 0.6091, 0.0207], ["O", 0.1864, 0.2896, 0.2649], ["Si", 0.7436, 0.7584, 0.8569], ["O", 0.3697, 0.5224, 0.3234], ["Hf", 0.9046, 0.9863, 0.7297], ["Si", 0.4127, 0.7925, 0.0755], ["O", 0.0673, 0.9344, 0.8487], ["O", 0.9533, 0.1203, 0.6071], ["O", 0.1809, 0.4779, 0.1184], ["O", 0.3905, 0.602, 0.8592], ["O", 0.4941, 0.2317, 0.3359], ["O", 0.7981, 0.704, 0.9785], ["O", 0.9662, 0.3915, 0.237], ["Hf", 0.5077, 0.5767, 0.4317], ["Hf", 0.5345, 0.1745, 0.1748], ["O", 0.5805, 0.5764, 0.0139], ["O", 0.8588, 0.8363, 0.8198], ["O", 0.1964, 0.0087, 0.5206], ["Hf", 0.995, 0.7466, 0.9135], ["O", 0.5322, 0.4102, 0.5025], ["O", 0.0164, 0.3652, 0.7031], ["O", 0.6153, 0.326, 0.1403], ["O", 0.163, 0.6218, 0.569], ["Hf", 0.4733, 0.3877, 0.6747], ["Si", 0.8255, 0.1272, 0.0178], ["O", 0.6693, 0.116, 0.4841], ["O", 0.1732, 0.7358, 0.8928], ["O", 0.3865, 0.8508, 0.2071], ["O", 0.3, 0.8091, 0.6957], ["O", 0.7584, 0.3459, 0.5679], ["O", 0.8039, 0.5268, 0.1479], ["Si", 0.4178, 0.0941, 0.732], ["O", 0.3298, 0.6794, 0.0723], ["O", 0.7524, 0.2117, 0.3091], ["Hf", 0.2075, 0.8758, 0.2289], ["O", 0.2446, 0.8112, 0.3997], ["Si", 0.7328, 0.0599, 0.3598], ["O", 0.3525, 0.2387, 0.1453], ["O", 0.6973, 0.5859, 0.5375], ["O", 0.5551, 0.7962, 0.0943], ["O", 0.4267, 0.2231, 0.6754], ["O", 0.4673, 0.0449, 0.0835], ["Hf", 0.6299, 0.28, 0.4257], ["Hf", 0.6167, 0.9503, 0.5661], ["Si", 0.6357, 0.654, 0.6528], ["Hf", 0.0477, 0.5362, 0.6775], ["O", 0.9187, 0.4921, 0.5279], ["Hf", 0.3187, 0.6202, 0.6887], ["O", 0.873, 0.0244, 0.357], ["O", 0.6061, 0.7824, 0.609], ["O", 0.1972, 0.9244, 0.0481], ["O", 0.6334, 0.8411, 0.8699], ["O", 0.9628, 0.6377, 0.7783], ["Hf", 0.0285, 0.0032, 0.4749], ["O", 0.1546, 0.6898, 0.2426], ["Hf", 0.0463, 0.018, 0.0112], ["O", 0.7292, 0.4371, 0.3686]]}, "structure_after_r2scan": {"lattice_angstrom": [[11.369, -0.054, -0.121], [-0.054, 11.36, 0.053], [-0.121, 0.053, 11.006]], "sites_fractional": [["O", 0.0332, 0.8584, 0.0796], ["O", 0.6137, 0.6719, 0.3114], ["O", 0.709, 0.102, 0.9471], ["O", 0.7211, 0.6545, 0.7924], ["Hf", 0.9247, 0.2811, 0.5864], ["Si", 0.7801, 0.4736, 0.5139], ["O", 0.2051, 0.0474, 0.2304], ["Hf", 0.3222, 0.4041, 0.2339], ["O", 0.6033, 0.0551, 0.2535], ["O", 0.3538, 0.668, 0.5355], ["Hf", 0.8908, 0.887, 0.2052], ["O", 0.5334, 0.0448, 0.7388], ["Si", 0.2135, 0.1707, 0.1587], ["O", 0.3198, 0.4621, 0.6659], ["O", 0.1276, 0.1742, 0.042], ["Hf", 0.2118, 0.6061, 0.4252], ["Hf", 0.7869, 0.3427, 0.1873], ["Hf", 0.2619, 0.9097, 0.8387], ["O", 0.86, 0.2572, 0.0534], ["Hf", 0.5748, 0.9985, 0.9081], ["O", 0.6773, 0.9288, 0.4135], ["Si", 0.0822, 0.342, 0.3416], ["O", 0.4749, 0.8121, 0.4218], ["Hf", 0.9804, 0.5726, 0.1907], ["O", 0.8762, 0.71, 0.229], ["O", 0.9283, 0.1061, 0.8723], ["O", 0.4315, 0.0081, 0.5484], ["O", 0.042, 0.8982, 0.3085], ["O", 0.4173, 0.8717, 0.9354], ["O", 0.1829, 0.5163, 0.8373], ["O", 0.1866, 0.4284, 0.3947], ["O", 0.0268, 0.2564, 0.4421], ["O", 0.896, 0.0324, 0.0815], ["Hf", 0.5624, 0.8632, 0.2732], ["O", 0.7475, 0.9875, 0.6888], ["O", 0.5068, 0.4098, 0.8634], ["O", 0.3932, 0.4708, 0.0728], ["O", 0.7171, 0.8544, 0.1804], ["O", 0.5159, 0.5892, 0.6827], ["O", 0.3054, 0.0614, 0.7495], ["Si", 0.4882, 0.5102, 0.9648], ["Hf", 0.7024, 0.6652, 0.1429], ["Hf", 0.2366, 0.5784, 0.0036], ["Hf", 0.3232, 0.8606, 0.5101], ["O", 0.9673, 0.8866, 0.5782], ["O", 0.06, 0.626, 0.0368], ["O", 0.1733, 0.2688, 0.258], ["Si", 0.7598, 0.7614, 0.8812], ["O", 0.3758, 0.5483, 0.3357], ["Hf", 0.9149, 0.9785, 0.7196], ["Si", 0.4066, 0.8153, 0.0726], ["O", 0.0763, 0.9323, 0.8277], ["O", 0.9499, 0.1097, 0.5979], ["O", 0.1879, 0.4841, 0.1522], ["O", 0.3943, 0.6074, 0.8978], ["O", 0.4805, 0.2949, 0.3137], ["O", 0.8223, 0.71, 0.0022], ["O", 0.9747, 0.3971, 0.2605], ["Hf", 0.5039, 0.618, 0.442], ["Hf", 0.5188, 0.1883, 0.1576], ["O", 0.605, 0.5648, 0.0242], ["O", 0.8728, 0.8355, 0.8298], ["O", 0.1903, 0.975, 0.5019], ["Hf", 0.0178, 0.7447, 0.9071], ["O", 0.5298, 0.439, 0.5097], ["O", 0.015, 0.3387, 0.7183], ["O", 0.6304, 0.3099, 0.1157], ["O", 0.1511, 0.6127, 0.6012], ["Hf", 0.4702, 0.4015, 0.6847], ["Si", 0.8399, 0.1335, 0.9868], ["O", 0.6524, 0.1247, 0.4883], ["O", 0.1933, 0.734, 0.8625], ["O", 0.3926, 0.9049, 0.1897], ["O", 0.3198, 0.8172, 0.6908], ["O", 0.7483, 0.3446, 0.5848], ["O", 0.8063, 0.513, 0.1525], ["Si", 0.415, 0.0959, 0.6666], ["O", 0.287, 0.7345, 0.0939], ["O", 0.7418, 0.2184, 0.3205], ["Hf", 0.1953, 0.8742, 0.2041], ["O", 0.244, 0.7816, 0.3592], ["Si", 0.7163, 0.0701, 0.3598], ["O", 0.3411, 0.2343, 0.1382], ["O", 0.7086, 0.5885, 0.5607], ["O", 0.5297, 0.7593, 0.1143], ["O", 0.4457, 0.2311, 0.6321], ["O", 0.4835, 0.0855, 0.0212], ["Hf", 0.6124, 0.2975, 0.4369], ["Hf", 0.6154, 0.9557, 0.5806], ["Si", 0.6415, 0.6565, 0.6725], ["Hf", 0.0532, 0.5104, 0.7104], ["O", 0.9208, 0.4761, 0.5421], ["Hf", 0.3073, 0.6316, 0.7241], ["O", 0.8549, 0.0243, 0.3386], ["O", 0.6114, 0.7847, 0.6215], ["O", 0.2202, 0.9536, 0.0124], ["O", 0.6529, 0.8448, 0.9069], ["O", 0.963, 0.6207, 0.7969], ["Hf", 0.0246, 0.9967, 0.4609], ["O", 0.0707, 0.6291, 0.3274], ["Hf", 0.0575, 0.023, 0.989], ["O", 0.7302, 0.4357, 0.3787]]}, "run_times": ["r²SCAN and HSE06 on the channel's crystal in our DFT code (8 atoms): 279 s on 16 vCPUs (AMD EPYC).", "melt, quench and vibrations of the glass with PET-MAD, 6 runs (102 atoms): 1,969 to 2,621 s each on 4 vCPUs (AMD EPYC).", "r²SCAN relaxation of the glass in our DFT code, 6 runs (102 atoms): 174 to 953 s each on 16 vCPUs (AMD EPYC, Intel Xeon).", "levels of the glass in our DFT code, once with HSE06 and twice with dielectric-dependent PBE0, 6 runs (102 atoms): 341 to 704 s each on 16 vCPUs (AMD EPYC, Intel Xeon).", "melt and quench of the insulator on the channel with PET-MAD, 10 runs (241 atoms): 587 to 2,357 s each on 16 vCPUs (AMD EPYC, Intel Xeon).", "r²SCAN relaxation of the stack in our DFT code, 10 runs (241 atoms): 244 to 782 s each on 16 vCPUs (AMD EPYC, Intel Xeon)."]}